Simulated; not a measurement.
{"formula": "TlCeHgSe3", "space_group": "Cmcm", "property": "electric field gradients and quadrupole couplings", "method": {"name": "r²SCAN+rVV10", "program": "dft", "known_error": "These runs use the DFT code's usual PAW data, as the ground state did."}, "notes": ["The gradients are for atoms at rest. Vzz is the tensor's principal value of largest size. A coupling is the size of eQVzz/h, for the isotope's tabulated quadrupole moment Q (Stone, IAEA, INDC(NDS)-0833, 2021). A site's number counts its element's sites in the structure's order.", "Spin–orbit coupling is left out, which can move the gradients at and beside Tl, Ce and Hg. In our tests it moved some heavy elements' by next to nothing, and Bi's in Bi₂Se₃ by over half.", "We haven't compared a gradient at Tl and Hg with measurement, so the known error doesn't cover it.", "The gradients are those of the magnetic state, whose order, uneven filling of the orbitals or slight distortion can give a site a gradient or an asymmetry that the structure's symmetry forbids. Where it makes a site's atoms differ, the largest is given. An NQR line leaves out the hyperfine field of that order, which would split it.", "The remaining notes are on the crystal's structure and ground state.", "r²SCAN leaves the 4f electron of trivalent Ce at the Fermi level, which can make an insulator a metal. A partly filled 4f shell has several states in r²SCAN, and a calculation can end in one that is up to 0.1 eV per atom above the lowest.", "Beside the open 4f shell of trivalent Ce, Eu or Yb, the gap in r²SCAN+rVV10 usually opens at the 4f levels, and was 4 to 8 times too narrow in our tests on five oxides.", "r²SCAN+rVV10 can choose the wrong magnetic order, or give one to a crystal that really has none."], "caution": "The crystal's structure or ground state is in some doubt; see the notes after the results.", "structure": {"cell": {"a": 4.34, "b": 14.189, "c": 11.272}, "sites": [["Tl", "4c", 0, 0.2515, 0.25], ["Ce", "4a", 0, 0, 0], ["Hg", "4c", 0, 0.5431, 0.25], ["Se", "4c", 0, 0.9235, 0.25], ["Se", "8f", 0, 0.3607, 0.5527]], "relaxed_in": "r²SCAN+rVV10", "starting_structure": "a calculated one from the Open Quantum Materials Database"}, "values": {"sites": {"Tl": {"Vzz_1e21_V_per_m2": 3.68, "asymmetry": 0.66}, "Ce": {"Vzz_1e21_V_per_m2": null}, "Hg": {"Vzz_1e21_V_per_m2": -19.4, "asymmetry": 0.27, "Vzz_axis": "along c", "isotope": "201Hg", "quadrupole_coupling_size_MHz": 182, "highest_NQR_line_MHz": 92.1}, "Se1": {"Vzz_1e21_V_per_m2": -19.2, "asymmetry": 0.52}, "Se2": {"Vzz_1e21_V_per_m2": 26.9, "asymmetry": 0.04}}}, "ground_state": {"method": "r²SCAN+rVV10", "program": "dft", "energy_above_hull_meV_per_atom": 18, "magnetic_order": "antiferromagnetic", "kind_of_order_is_decided_in_this_method": false}, "notes_on_the_results": {"notes": ["In 10²¹ V/m², Vzz comes out as +5.06 (asymmetry 0.42) at Ce. That isn't given as a value, since the f shell may be partly filled, and this calculation can't be relied on for which of its orbitals are filled.", "The remaining notes are on the crystal's structure and ground state.", "The magnetic order is undecided, since the lowest states are too close to rank with confidence."]}, "run_times": {"this_property": ["r²SCAN+rVV10 single point with electric field gradients, 2 runs (12 atoms, 108 k-points, spin-polarised): 2.6 to 4.0 min each on 4 vCPUs (Intel Xeon).", "r²SCAN+rVV10 single point with electric field gradients, with its SCF unconverged (12 atoms, 108 k-points, spin-polarised): 7.0 min on 4 vCPUs (Intel Xeon).", "r²SCAN+rVV10 search for the lowest filling of the orbitals with electric field gradients (12 atoms, 108 k-points, spin-polarised): 15 min on 4 vCPUs (Intel Xeon).", "Together these used 1.9 vCPU-hours."]}}